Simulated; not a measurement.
{"formula": "Sc3O2N", "space_group": "Immm", "property": "plasma frequency and Fermi velocity", "method": {"name": "r²SCAN", "program": "The DFT code and BoltzTraP2 26.3.1", "known_error": "In our tests on 28 metals, its plasma frequencies missed the measured ones by 13% in the median and were mostly too high, most of all in the magnets Fe and FeSn, at 1.7 and 2.6 times the measured."}, "notes": ["BoltzTraP2 interpolated the bands from 454 irreducible k-points. The sums over the Fermi surface are at 300 K, without spin–orbit coupling. The plasma frequency is Drude's, unscreened. All electrons are taken to have one mean free path λ, which isn't calculated. Correlations that make electrons heavier are left out."], "structure": {"cell": {"a": 3.151, "b": 4.453, "c": 9.493}, "sites": [["Sc", "2a", 0, 0, 0], ["Sc", "4i", 0, 0, 0.3407], ["O", "4j", 0.5, 0, 0.1677], ["N", "2d", 0.5, 0, 0.5]], "relaxed_in": "r²SCAN", "starting_structure": "a calculated one from the Alexandria database"}, "values": {"plasma_frequency_eV": 5.98, "rms_fermi_velocity_1e5_m_per_s": 7.12, "resistivity_times_mean_free_path_1e-16_ohm_m2": 10.1, "lowest_plasma_frequency_eV": 5.21, "highest_plasma_frequency_eV": 6.69, "resistivity_times_mean_free_path_along_best_axis_1e-16_ohm_m2": 8.33, "resistivity_times_mean_free_path_along_worst_axis_1e-16_ohm_m2": 12.6}, "ground_state": {"method": "r²SCAN", "program": "dft", "energy_above_hull_meV_per_atom": 17, "magnetic_order": "none"}, "notes_on_the_results": {"notes": ["The plasma frequency is 6.69 eV along b, 5.94 along a and 5.21 along c, with a root mean square of 5.98. On their own k-mesh, these sums have 0.30 states per eV and atom at the Fermi level.", "The resistivity times λ is 8.33 × 10⁻¹⁶ Ω m² along b, 10.2 along a and 12.6 along c, with a harmonic mean of 10.1."]}, "run_times": {"this_property": ["r²SCAN single point with band energies, 3 runs (6 atoms, 648 k-points): from 10 s (bands at 192 k-points) to 14 s (bands at 320 k-points) on 4 vCPUs (AMD EPYC), summing to 38 s.", "BoltzTraP2, band interpolation and Boltzmann transport, 2 runs (6 atoms, 3 bands): 9 s (454 irreducible k-points) and 11 s (192 irreducible k-points) on 4 vCPUs (AMD EPYC).", "Together these used 3.9 vCPU-minutes."]}}